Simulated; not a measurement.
{"formula": "Rb2SbB3O8", "space_group": "P2_1/c", "property": "point defect", "of": {"defect": "interstitial O"}, "method": {"name": "r²SCAN supercell at one k-point, searched from several starting structures in PBEsol, corrected for its size, and set against HSE06's band edges", "program": "VASP 6.6.1, with our DFT code for the band edges and the permittivity, and pydefect 0.10.1 for the correction"}, "notes": ["Charges from 0 to −2 were calculated, in a supercell of 112 atoms whose images lie 11.5 Å apart. There, at one mean-value k-point, away from Γ, VASP relaxed nine defect structures with PBEsol, and then, with r²SCAN, the best at each charge that the defect held. A relaxation stops, often at its first step in the second functional, once it is predicted to gain under 4 meV more in the first or 8 meV in the second, and that gain is counted. One that runs out of steps may have up to 50 meV left. The size correction (after Kumagai and Oba) uses a static permittivity of 6.2 to 7.1 by axis.", "Each charge's spin was chosen at a k-point that splits degenerate levels, and in PBEsol unless another came close there, so a higher one may be the true one. Only its likeliest places were calculated, so a lower one may have been missed. Only the nearest neighbours are listed, so longer bonds may be left out.", "The remaining notes are on the crystal's structure and ground state.", "The gap in r²SCAN is typically 20 to 30% too narrow, by our tests."], "caution": "Some of these results are doubtful; see the notes after them.", "structure": {"cell": {"a": 5.97, "b": 11.368, "c": 11.376, "beta": 103.67}, "sites": [["Rb", "4e", 0.2103, 0.0995, 0.416], ["Rb", "4e", 0.2504, 0.0977, 0.0175], ["Sb", "4e", 0.3695, 0.6902, 0.7193], ["B", "4e", 0.0989, 0.1666, 0.7073], ["B", "4e", 0.2423, 0.7405, 0.4468], ["B", "4e", 0.3332, 0.5237, 0.2046], ["O", "4e", 0.0155, 0.736, 0.9015], ["O", "4e", 0.0479, 0.6526, 0.7068], ["O", "4e", 0.1507, 0.0499, 0.6631], ["O", "4e", 0.2907, 0.641, 0.1806], ["O", "4e", 0.3094, 0.2276, 0.7701], ["O", "4e", 0.3078, 0.6614, 0.5416], ["O", "4e", 0.4159, 0.7153, 0.8979], ["O", "4e", 0.4506, 0.5175, 0.7403]], "relaxed_in": "r²SCAN", "starting_structure": "a measured one from the Crystallography Open Database"}, "values": {"stable_charges": null, "transition_levels": null, "formation_energy_with_fermi_level_at_valence_band_top_eV": null, "formation_energy_with_fermi_level_in_mid_gap_eV": null}, "ground_state": {"method": "r²SCAN", "program": "our DFT code", "energy_above_hull_meV_per_atom": 0, "magnetic_order": "none"}, "notes_on_the_results": {"notes": ["The band edges are HSE06's, by our DFT code, 5.7 eV apart. Aligned by the mean electrostatic potential, HSE06's valence-band top lies 0.85 eV below r²SCAN's, and its conduction-band bottom 0.36 eV above r²SCAN's, whose gap is 4.46 eV with the supercell's settings. These values leave out spin–orbit coupling, which hardly changes the ground state's gap. Unless it is said below, a deep level stays put while those edges move, so its depth changes by that edge's shift.", "The defect's levels aren't settled, since at a charge of −2 a run didn't finish or didn't settle.", "The study goes on without counting those runs of the defect, so none of the numbers below is settled. As the Fermi level rises through the gap, the defect's charge goes from 0 to −1, then −2. (0/−1) lies 2.45 eV above the valence-band top and 3.22 eV below the conduction-band bottom. (−1/−2) lies 2.62 eV above the valence-band top and 3.05 eV below the conduction-band bottom.", "At a charge of −2, it has 2 B at 1.47 to 1.49 Å. At a charge of −1, with one unpaired electron and 61% of the atoms' spin on two O, it has 2 B at 1.53 Å. At a charge of 0, it has 1 B at 1.40 Å and 1 O at 1.45 Å, and one O atom has moved 0.8 Å away from it.", "Formation energy, not settled: 1.99 eV with the Fermi level in mid-gap (2.59 eV at the valence-band top and −3.68 eV at the conduction-band bottom), under the conditions of growth that favour the defect most, with a chemical potential, counted from the element at 0 K, of −1.10 eV for O, in equilibrium with O₂ gas at 1000 K and 1 bar. Under the conditions that favour it least, it costs 1.11 eV more. Where the energy is below zero, the defect would form until it had moved the Fermi level.", "At a charge of −1 the defect can capture an electron from the conduction-band bottom, which frees 3.05 eV. Its luminescence isn't settled, since its levels aren't, so these numbers are only for information. The atoms then move, by 2.5 amu^½ Å in mass-weighted distance, and give 0.92 eV to phonons, so the emission peaks at 2.13 eV. Of that relaxation, 0.35 eV is the correction for the cell's size, mostly for the ions' polarisation beyond it. The motion and its forces are only those within the cell. By the forces that set off that motion, the phonons' mean energy is 100 meV, and so the Huang–Rhys factor is 9.2. That makes the band 0.72 eV wide at half its height in the cold, and 0.73 eV at 300 K. The two states' parabolas cross 1.2 eV up, which is the classical barrier to capture without light. Any error in HSE06's gap passes into these energies.", "At a charge of −2 at least one starting structure didn't settle, or rearranged the whole cell, and is left out. No run was made at a positive charge, since the search stops where PBEsol shows no level of the defect's own for more holes, so such a state isn't ruled out."], "on_the_method": {"known_error": "This sort of defect wasn't checked systematically, but donors' levels deeper than 0.1 eV were 0.4 eV from measured ones on average, and anion vacancies' 0.6 eV; formation energies were 0.5 eV off for Schottky and Frenkel pairs, nearly all in halides, and a like calculation of neutral oxygen vacancies was 0.8 eV off."}}, "run_times": {"this_property": ["Our DFT code, r²SCAN single point (56 atoms, 16 k-points): 12 s on 16 vCPUs (Intel Xeon).", "Our DFT code, HSE06 single point with band energies (56 atoms, 8 k-points, bands at 1 k-point): 4.4 min on 32 vCPUs (Intel Xeon).", "Our DFT code, r²SCAN single point with band energies (56 atoms, 36 k-points, bands at 4 k-points): 16 s on 16 vCPUs (Intel Xeon).", "Our DFT code, r²SCAN DFPT Γ-point phonons, permittivity and Born charges with their ground state (56 atoms, 16 k-points, further k-points of its own for the field's response): 2.1 min on 16 vCPUs (AMD EPYC).", "pydefect, finite-size charge corrections, 7 runs: 2 to 3 s each on 4 vCPUs, summing to 15 s.", "Its runs, timed or not, include those on the perfect crystal, and any on an element, but not those behind its hull of competing phases."]}}